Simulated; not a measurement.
{"material": "amorphous Zr₅₃La₂₃Hf₁₂Ti₁₂ oxide", "nominal_atomic_percent": {"Hf": 4.16, "La": 7.97, "O": 65.34, "Ti": 4.16, "Zr": 18.37}, "how_its_cells_were_made": "The learned potential PET-MAD-S 1.6 cooled 6 melts of about 99 atoms (starting temperature 3600 to 4500 K) at 79 to 99 K/ps, with its pressure corrected to DFT's, to 45% of their starting temperature, and then to 300 K in a few ps. VASP, in r²SCAN+rVV10 without spin, then relaxed each glass's atoms and volume at 0 K. Springs kept the hot anions from pairing. So fast a quench leaves more disorder than a real glass has, and the composition may really crystallise or unmix.", "cell": "Number 3 of 6. One cell's values scatter about the glass's.", "atoms_in_the_cell": {"Hf": 4, "La": 8, "O": 64, "Ti": 4, "Zr": 18}, "structure": {"method": "A learned potential's quench, last relaxed in r²SCAN+rVV10 by our DFT code.", "cubic_cell_side_angstrom": 11.027, "positions_angstrom": {"Hf": [[2.49, 6.12, 7.86], [4.24, 5.24, 4.98], [6.03, 6.09, 7.64], [6.52, 2.68, 3.45]], "La": [[9.87, 2.85, 4.21], [6.78, 4.5, 10.77], [0.86, 9.43, 8.73], [4.33, 8.38, 10.27], [0.91, 6.11, 3.72], [4.5, 1.32, 0.33], [3.71, 4.65, 1.48], [9.6, 2.27, 0.37]], "O": [[2.04, 7.16, 9.64], [4.58, 3.62, 10.42], [1.65, 1.68, 4.14], [7.29, 6.26, 9.21], [4.2, 8.44, 1.63], [7.07, 1.85, 10.23], [9.56, 7.9, 8.12], [1.25, 8.52, 4.33], [0.26, 3.06, 9.83], [4.07, 4.89, 7.05], [5.71, 9.83, 7.02], [6.16, 5.5, 5.68], [6.25, 10.69, 0.97], [7.86, 7.14, 0.87], [3.15, 0.06, 1.93], [10.29, 0.67, 5.03], [2.8, 2.57, 1.38], [2.64, 2.43, 7.04], [4.29, 0.6, 5.66], [8.42, 2.24, 6.51], [3.0, 9.87, 9.24], [4.45, 7.05, 8.34], [2.3, 4.37, 8.84], [7.76, 10.11, 5.35], [7.29, 7.44, 6.62], [4.86, 3.26, 4.54], [8.69, 3.52, 9.16], [0.62, 5.52, 7.19], [8.26, 0.33, 8.29], [10.41, 8.58, 10.62], [5.33, 1.74, 7.88], [3.82, 9.16, 4.43], [4.73, 6.12, 3.26], [9.81, 5.28, 3.8], [8.8, 10.81, 0.62], [0.68, 10.45, 2.94], [7.75, 3.91, 4.4], [2.53, 10.04, 6.76], [0.34, 0.51, 0.56], [8.68, 4.46, 1.25], [10.93, 2.72, 2.18], [5.31, 6.28, 0.56], [10.04, 9.89, 6.73], [6.15, 4.13, 8.31], [10.99, 2.8, 7.23], [10.3, 5.94, 9.98], [1.16, 7.85, 7.03], [7.54, 6.56, 3.32], [9.89, 7.56, 5.2], [1.44, 8.67, 1.1], [5.8, 3.22, 1.74], [6.38, 9.14, 3.24], [8.26, 1.68, 2.73], [6.09, 0.71, 3.69], [7.53, 8.98, 9.35], [9.27, 9.6, 2.91], [5.32, 10.67, 9.61], [2.51, 4.42, 4.31], [9.23, 5.42, 6.84], [10.44, 6.99, 1.87], [1.76, 5.85, 1.54], [3.03, 1.59, 9.3], [0.4, 0.65, 8.45], [3.08, 6.81, 5.77]], "Ti": [[1.36, 2.21, 8.61], [2.51, 8.61, 5.7], [10.45, 6.99, 6.84], [8.92, 6.02, 2.13]], "Zr": [[7.27, 2.36, 8.12], [5.63, 10.2, 4.97], [7.27, 10.82, 10.19], [4.11, 3.36, 8.48], [8.1, 5.85, 5.14], [4.16, 11.0, 7.87], [10.37, 9.73, 4.59], [7.53, 10.72, 2.5], [1.44, 1.39, 2.16], [8.7, 7.42, 10.01], [10.36, 4.36, 8.46], [10.61, 9.83, 1.26], [3.17, 2.22, 5.18], [2.69, 9.35, 2.61], [5.91, 7.37, 2.21], [0.74, 6.89, 0.18], [7.93, 9.26, 7.17], [9.91, 0.94, 7.02]]}}, "density": {"method": "The volume that VASP's r²SCAN+rVV10 gave after the learned potential's quench.", "known_error": "It was 4% from the measured density (root mean square) in 45 oxide glasses and dense films.", "g_per_cm3": 5.8}, "thermal_conductivity": {"method": "Calculated by the harmonic theory of Allen and Feldman, in r²SCAN+rVV10 without spin, by our plane-wave PAW DFT code. That relaxed the cell's atoms again at its volume, to 0.003 eV/Å, and found its force constants by perturbation theory, at 500 eV and Γ. They were interpolated to 4×4×4 wavevectors, with the long-ranged forces of the Born charges. A mode's diffusivity sums its couplings to the others by the heat flux, and we gave that sum's delta function a Gaussian's standard deviation of 1.1 meV, which is four spacings of the lower half of the modes. The modes have Bose–Einstein statistics, and the structure is frozen at every temperature. Anharmonicity, the long free paths of sound waves, any electrons' heat and a film's interfaces are left out.", "known_error": "It usually reads low, and it failed its check on films. For about 55 bulk oxide glasses at room temperature, it gave a median 0.8 of the measured value, and 0.65 to 1.1 for eight in ten. About a quarter of those were measured as diffusivities, which we multiplied by our own heat capacities. For 19 oxide and nitride films the median was 0.8 too, but that range was 0.5 to 1.6, and it predicted the changes between one laboratory's films no better than assuming none. In–Zn and In–Ga–Zn oxides read 0.45 to 0.75, and no oxide of Hf or Zr could be checked. Other temperatures are nearly unchecked, and the cold values can be much lower still, as Si₃N₄'s was at 100 K.", "at_300_k_w_per_m_k": 0.862, "along_x_y_and_z_at_300_k_w_per_m_k": [0.93, 0.843, 0.812], "by_temperature_w_per_m_k": {"100 K": 0.423, "150 K": 0.592, "200 K": 0.714, "250 K": 0.801, "300 K": 0.862, "400 K": 0.938, "500 K": 0.98, "600 K": 1.0}}, "dielectric_response": {"method": "Perturbation theory in r²SCAN+rVV10 by our DFT code, on a shifted 2×2×2 mesh, with the ions' part from the harmonic modes at Γ. One soft mode can dominate that part in a cell.", "known_error": "These weren't themselves checked against measurements. In 356 oxide cells both constants were a median 2% above those of a method in VASP, whose static constant erred by about 25% against measured oxides. That one was 1.6 to 1.8 times too high for five of nine films with much La or Zr, and only 0.4 to 0.6 of the four highest measured constants, those of Nb₂O₅, SrTa₂O₆, LaLuO₃ and a bismuth borate.", "electronic_dielectric_constant": 4.45, "static_dielectric_constant": 22.8, "mean_born_charges_e": {"Hf": 4.91, "La": 4.29, "O": -2.56, "Ti": 4.51, "Zr": 5.11}}, "run_times": ["r²SCAN+rVV10 relaxation, perturbation theory with a field and Allen–Feldman sums in our DFT code (98 atoms): 550 s on 16 vCPUs (AMD EPYC)."]}